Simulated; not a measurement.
{"series": "Permittivity and gap: rutile TiO₂, as a (hkl) film strained 50% of the way to the lattice of RuO₂", "what_changes": "the film's plane", "about": "These values are gathered from the members' own records, and the series may have further members that aren't given here. A pair of members is compared in the methods that have both. The methods disagree on it if two put it in opposite orders, each by more than any stated margin, and it's otherwise too close to tell if one is within that margin. Signs are counted likewise. A percentage is null where the mean size is within the margin. Agreement between methods doesn't show that they're right.", "quantities": [{"quantity": "1000 over the static permittivity normal to the film", "methods_and_checks": ["DFT in VASP at 0 K, in small ordered cells, from structures that the learned potential PET-MAD proposed. Each functional has its own relaxations. A ferroelectric cell's permittivity is that of one frozen domain. So a dopant or strain that makes it more polar can lower it here, and yet raise it at room temperature, by bringing the Curie point nearer. No such permittivity has a check against measurements. Of the checks against measurements that bear on such cells, r²SCAN+rVV10 passed 1 and missed 3, as the members' records say. Undoped rutile TiO₂ is much too soft here. Its permittivity in r²SCAN+rVV10 is about 270 along a and 440 along c, against a measured 90 and 167 at room temperature, and 115 and 251 at 4 K (Samara and Peercy). So it probably turns polar too readily with strain or dopants. In PBEsol even the stress-free crystal distorts, by its vibration at (½, ½, ¼), which the real one doesn't."], "members": [{"member": "(001)", "note": "Its own record lists a doubt.", "r²SCAN+rVV10": 3.3, "PBEsol": 1.8, "LDA": 4.1}, {"member": "(100)", "note": "By formal charges, its ions' shifts give a polarisation in µC/cm² of 14.7 in r²SCAN+rVV10, 23.3 in PBEsol and 9 in the LDA. Its own record lists a doubt.", "r²SCAN+rVV10": 3.5, "PBEsol": 5.5, "LDA": 3.4}, {"member": "(101)", "note": "Its own record lists a doubt.", "r²SCAN+rVV10": 2.9, "PBEsol": 1.3, "LDA": 3.7}, {"member": "(110)", "note": "By formal charges, its ions' shifts give a polarisation in µC/cm² of 12.8 in r²SCAN+rVV10, 21.7 in PBEsol and 7 in the LDA. Its own record lists a doubt.", "r²SCAN+rVV10": 2.4, "PBEsol": 4.0, "LDA": 2.6}, {"member": "(111)", "note": "Its own record lists a doubt.", "r²SCAN+rVV10": 3.4, "PBEsol": 2.6, "LDA": 3.2}], "agreement": {"margin": 0.3, "all methods": {"on_each_member's_sign": {"agree": 5, "disagree": 0}, "on_each_pair's_order": {"agree": 2, "disagree": 6, "too_close_to_tell": 2}}, "PBEsol against r²SCAN+rVV10": {"on_each_member's_sign": {"agree": 5, "disagree": 0}, "on_each_pair's_order": {"agree": 4, "disagree": 3, "too_close_to_tell": 3}, "mean_difference": -0.06, "mean_absolute_difference_as_percent_of_the_mean_size": 48.4, "mean_absolute_difference_in_changes_between_members_as_percent_of_their_mean_size": 381.5}, "LDA against r²SCAN+rVV10": {"on_each_member's_sign": {"agree": 5, "disagree": 0}, "on_each_pair's_order": {"agree": 5, "disagree": 1, "too_close_to_tell": 4}, "mean_difference": 0.3, "mean_absolute_difference_as_percent_of_the_mean_size": 13.5, "mean_absolute_difference_in_changes_between_members_as_percent_of_their_mean_size": 107.4}}}, {"quantity": "1000 over the mean static permittivity", "methods_and_checks": ["DFT in VASP at 0 K, in small ordered cells, from structures that the learned potential PET-MAD proposed. Each functional has its own relaxations. A ferroelectric cell's permittivity is that of one frozen domain. So a dopant or strain that makes it more polar can lower it here, and yet raise it at room temperature, by bringing the Curie point nearer. No such permittivity has a check against measurements. Of the checks against measurements that bear on such cells, r²SCAN+rVV10 passed 1 and missed 3, as the members' records say. Undoped rutile TiO₂ is much too soft here. Its permittivity in r²SCAN+rVV10 is about 270 along a and 440 along c, against a measured 90 and 167 at room temperature, and 115 and 251 at 4 K (Samara and Peercy). So it probably turns polar too readily with strain or dopants. In PBEsol even the stress-free crystal distorts, by its vibration at (½, ½, ¼), which the real one doesn't."], "members": [{"member": "(001)", "note": "Its own record lists a doubt.", "r²SCAN+rVV10": 4.5, "PBEsol": 2.8, "LDA": 5.4}, {"member": "(100)", "note": "By formal charges, its ions' shifts give a polarisation in µC/cm² of 14.7 in r²SCAN+rVV10, 23.3 in PBEsol and 9 in the LDA. Its own record lists a doubt.", "r²SCAN+rVV10": 3.2, "PBEsol": 6.0, "LDA": 1.8}, {"member": "(101)", "note": "Its own record lists a doubt.", "r²SCAN+rVV10": 3.9, "PBEsol": 2.1, "LDA": 4.9}, {"member": "(110)", "note": "By formal charges, its ions' shifts give a polarisation in µC/cm² of 12.8 in r²SCAN+rVV10, 21.7 in PBEsol and 7 in the LDA. Its own record lists a doubt.", "r²SCAN+rVV10": 2.7, "PBEsol": 5.2, "LDA": 1.6}, {"member": "(111)", "note": "Its own record lists a doubt.", "r²SCAN+rVV10": 4.0, "PBEsol": 3.3, "LDA": 3.7}], "agreement": {"margin": 0.3, "all methods": {"on_each_member's_sign": {"agree": 5, "disagree": 0}, "on_each_pair's_order": {"agree": 1, "disagree": 8, "too_close_to_tell": 1}}, "PBEsol against r²SCAN+rVV10": {"on_each_member's_sign": {"agree": 5, "disagree": 0}, "on_each_pair's_order": {"agree": 2, "disagree": 7, "too_close_to_tell": 1}, "mean_difference": 0.22, "mean_absolute_difference_as_percent_of_the_mean_size": 51.9, "mean_absolute_difference_in_changes_between_members_as_percent_of_their_mean_size": 304.5}, "LDA against r²SCAN+rVV10": {"on_each_member's_sign": {"agree": 5, "disagree": 0}, "on_each_pair's_order": {"agree": 8, "disagree": 0, "too_close_to_tell": 2}, "mean_difference": -0.18, "mean_absolute_difference_as_percent_of_the_mean_size": 25.7, "mean_absolute_difference_in_changes_between_members_as_percent_of_their_mean_size": 154.5}}}, {"quantity": "the permittivity between fields of ±1 MV/cm normal to the film", "methods_and_checks": ["DFT in VASP at 0 K, in small ordered cells, from structures that the learned potential PET-MAD proposed. Each functional has its own relaxations. Of the checks against measurements that bear on such cells, r²SCAN+rVV10 passed none and missed 1, as the members' records say."], "members": [{"member": "(001)", "note": "Its own record lists a doubt.", "r²SCAN+rVV10": 251.0, "PBEsol": 340.0, "LDA": 218.0}, {"member": "(100)", "note": "Its own record lists a doubt.", "r²SCAN+rVV10": 305.0, "PBEsol": 373.0, "LDA": 258.0}, {"member": "(101)", "note": "Its own record lists a doubt.", "r²SCAN+rVV10": 258.0, "PBEsol": 340.0, "LDA": 226.0}, {"member": "(110)", "note": "Its own record lists a doubt.", "r²SCAN+rVV10": 286.0, "PBEsol": 338.0, "LDA": 244.0}, {"member": "(111)", "note": "Its own record lists a doubt.", "r²SCAN+rVV10": 282.0, "PBEsol": 352.0, "LDA": 245.0}], "agreement": {"margin": 7.7, "all methods": {"on_each_member's_sign": {"agree": 5, "disagree": 0}, "on_each_pair's_order": {"agree": 6, "disagree": 0, "too_close_to_tell": 4}}, "PBEsol against r²SCAN+rVV10": {"on_each_member's_sign": {"agree": 5, "disagree": 0}, "on_each_pair's_order": {"agree": 6, "disagree": 0, "too_close_to_tell": 4}, "mean_difference": 72.2, "mean_absolute_difference_as_percent_of_the_mean_size": 26.1, "mean_absolute_difference_in_changes_between_members_as_percent_of_their_mean_size": 64.7}, "LDA against r²SCAN+rVV10": {"on_each_member's_sign": {"agree": 5, "disagree": 0}, "on_each_pair's_order": {"agree": 8, "disagree": 0, "too_close_to_tell": 2}, "mean_difference": -38.2, "mean_absolute_difference_as_percent_of_the_mean_size": 13.8, "mean_absolute_difference_in_changes_between_members_as_percent_of_their_mean_size": 28.7}}}, {"quantity": "the gap, in eV", "methods_and_checks": ["DFT in VASP at 0 K, in small ordered cells, from structures that the learned potential PET-MAD proposed. Each functional has its own relaxations, but for the hybrids and any G₀W₀, which are on the r²SCAN+rVV10 structures. Of the checks against measurements that bear on such cells, HSE06 passed 1 and missed none, as the members' records say."], "members": [{"member": "(001)", "note": "Its own record lists a doubt.", "r²SCAN+rVV10": 2.22, "PBEsol": 1.85, "LDA": 1.84, "HSE06": 3.43, "dielectric-dependent hybrid": 3.01, "G₀W₀": 3.59}, {"member": "(100)", "note": "Its own record lists a doubt.", "r²SCAN+rVV10": 2.25, "PBEsol": 1.96, "LDA": 1.83, "HSE06": 3.44, "dielectric-dependent hybrid": 3.02}, {"member": "(101)", "note": "Its own record lists a doubt.", "r²SCAN+rVV10": 2.23, "PBEsol": 1.87, "LDA": 1.85, "HSE06": 3.42, "dielectric-dependent hybrid": 3.02}, {"member": "(110)", "note": "Its own record lists a doubt.", "r²SCAN+rVV10": 2.24, "PBEsol": 1.94, "LDA": 1.83, "HSE06": 3.44, "dielectric-dependent hybrid": 3.02}, {"member": "(111)", "note": "Its own record lists a doubt.", "r²SCAN+rVV10": 2.23, "PBEsol": 1.88, "LDA": 1.84, "HSE06": 3.43, "dielectric-dependent hybrid": 3.03}], "agreement": {"margin": 0.02, "all methods": {"on_each_member's_sign": {"agree": 5, "disagree": 0}, "on_each_pair's_order": {"agree": 0, "disagree": 0, "too_close_to_tell": 10}}, "PBEsol against r²SCAN+rVV10": {"on_each_member's_sign": {"agree": 5, "disagree": 0}, "on_each_pair's_order": {"agree": 1, "disagree": 0, "too_close_to_tell": 9}, "mean_difference": -0.334, "mean_absolute_difference_as_percent_of_the_mean_size": 15.0, "mean_absolute_difference_in_changes_between_members_as_percent_of_their_mean_size": null}, "LDA against r²SCAN+rVV10": {"on_each_member's_sign": {"agree": 5, "disagree": 0}, "on_each_pair's_order": {"agree": 0, "disagree": 0, "too_close_to_tell": 10}, "mean_difference": -0.396, "mean_absolute_difference_as_percent_of_the_mean_size": 17.7, "mean_absolute_difference_in_changes_between_members_as_percent_of_their_mean_size": null}, "HSE06 against r²SCAN+rVV10": {"on_each_member's_sign": {"agree": 5, "disagree": 0}, "on_each_pair's_order": {"agree": 0, "disagree": 0, "too_close_to_tell": 10}, "mean_difference": 1.2, "mean_absolute_difference_as_percent_of_the_mean_size": 53.6, "mean_absolute_difference_in_changes_between_members_as_percent_of_their_mean_size": null}, "dielectric-dependent hybrid against r²SCAN+rVV10": {"on_each_member's_sign": {"agree": 5, "disagree": 0}, "on_each_pair's_order": {"agree": 0, "disagree": 0, "too_close_to_tell": 10}, "mean_difference": 0.786, "mean_absolute_difference_as_percent_of_the_mean_size": 35.2, "mean_absolute_difference_in_changes_between_members_as_percent_of_their_mean_size": null}}}]}